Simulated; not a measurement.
{"property": "binding energies and charge levels of a defect pair", "host": "3C-SiC", "formula": "SiC", "space_group": "F-43m", "defect": "N on a site of C next to N on a site of C", "symbol": "N_C–N_C", "method": "The defects' values and the gaps are calculated by DFT, and not measured. The main ones are the hybrid HSE06's, with r²SCAN's beside them where those were obtained. The program is the DFT code, a plane-wave PAW code, at 420 eV, with one mean-value k-point in each supercell. In every functional the cell is held at r²SCAN's lattice, and the host's sites and the distances between them are r²SCAN's. At each charge r²SCAN relaxed many starts in the small cell (sites, bonds made or broken, spins and random moves), and the best of those in the main cell. HSE06 then relaxed the best few at the charges that might be stable, with further starts where a carrier might settle on one atom. In the main cell the lowest states' energies add r²SCAN's change from that k-point to a 2×2×2 mesh. Charged cells have Kumagai and Oba's correction (Phys. Rev. B 89, 195205), by our own code, with the static permittivity. Band edges are the perfect crystal's in the same functional, a hybrid's from a coarse mesh plus r²SCAN's change to a fine one, and they aren't shifted to the measured gap. As a check of the size, r²SCAN's lowest structures were relaxed again in the large cell. There is no spin–orbit coupling, dispersion term or vibrational energy. Each run's spin is collinear and fixed. Open shells with no net spin were tried only on dangling bonds in a covalent crystal, or where some moments had turned over by themselves. Holes on separate anions were mostly tried only with parallel spins, so their net spin is undecided.", "known_error": "Against 60 measured levels of pairs, most of them in Si and none a deep one in an oxide, this method's HSE06 missed by 0.09 eV on average and by at most 0.42, so close levels or spins may be in the wrong order, and 14 of the 60 came out metastable or at or beyond a band's edge. Against 18 measured binding energies HSE06 missed by 0.21 eV on average and by at most 0.74, nearly always binding too strongly. Other functionals' values weren't checked against measurements. Levels in wide-gap oxides and nitrides are probably less sure, since they move with the share of exact exchange. The large cell moved about 95% of r²SCAN's levels and bindings by 0.09 eV or less, though it tends to move a layered host's further. Searching 61 defects again, with three times the random moves, found a lower state in HSE06 for 5 of them, by 0.2 to 0.5 eV, and at 7 of 183 stable charges.", "definitions": "The two parts are nearest neighbours of their kinds of site, and an interstitial lies beside its partner or on an atom beside it. A binding energy is the separate parts' energy less the pair's, so it's positive where they attract. At a fixed charge the parts share it in the cheapest way that their counted states allow, which may leave a hole (h⁺) or an electron (e⁻) to the crystal. At a given Fermi level each has its own stable charge, and electrons come and go at that level. A neutral defect is the lowest of its neutral state and its charged ones with their carriers given to the crystal, at the band's edge or self-trapped. Each charge has the lowest sites, shape and spin that were found for it, so a level may join states on unlike sites. Levels are thermodynamic. Stable charges, structures and unlabelled values are HSE06's. A level at or just beyond an edge is of a localised state, and may lie inside the real gap, above all where HSE06's is too narrow. Another functional's values are for the same charges, from its own valence band, and may lie outside its own gap. They're left out where no such state was obtained in it, or its lowest isn't counted. A state isn't counted if a carrier has over 30% of its weight spread on the far half of the atoms, so shallow, hydrogen-like levels are missing, and such a donor or acceptor shows as charged across the gap. Nor is one in which the host breaks down at an extreme charge, by joining its anions with more holes than the parts bring or by further atoms leaving their sites, though most that have a milder charge's shape do count, as do most pairs with v_O at +2. Such states weren't searched in full. A state's energy is its cell's less the perfect cell's, with its electrons exchanged at the valence band's top and no reservoir for its atoms. Its nearest atoms are in Å from its middle. An atom's moment is the spin in its share of the cell, which can be a neighbour's dangling bond's. A small v is a vacancy.", "notes_with_values_in_HSE06_unless_they_name_another_method": [], "band_gap_eV": {"HSE06": 2.23, "r2SCAN": 1.71}, "binding_energies": {"at_fixed_charge": [{"reaction": "N_C(+1) + N_C(+1) → N_C–N_C(+2)", "binding_eV": {"HSE06": -0.48, "r2SCAN": -0.48, "r2SCAN_in_the_large_cell": -0.48}}], "by_fermi_level_in_HSE06": [{"fermi_level": "the valence band's top", "reaction": "N_C(+1) + N_C(+1) → N_C–N_C(+2)", "binding_eV": {"HSE06": -0.48}}, {"fermi_level": "mid-gap", "reaction": "N_C(+1) + N_C(+1) → N_C–N_C(+2)", "binding_eV": {"HSE06": -0.48}}, {"fermi_level": "the conduction band's bottom", "reaction": "N_C(+1) + N_C(+1) → N_C–N_C(+2)", "binding_eV": {"HSE06": -0.48}}], "between_neutral_defects_in_HSE06": {"binding_eV": {"HSE06": -0.48}, "with_their_carriers_in_the_crystal": ["N_C–N_C(+2)", "N_C(+1)"]}, "further_apart_in_r2SCAN": {"charge": 2, "about": "Some pairings beyond nearest neighbours, on the nearest pair's kinds of site, each relaxed once at its spin, with no search. A negative energy means that it's bound more strongly.", "pairings": [{"sites_apart_Å": 4.36, "energy_above_the_nearest_pair_eV": {"r2SCAN": -0.18}}]}}, "stable_charges_in_HSE06": [2], "charge_transition_levels": [], "parts_alone": {"N_C": {"stable_charges_in_HSE06": [1], "charge_transition_levels": []}}, "states": [{"method": "HSE06, with r²SCAN's change to the finer mesh in its energy", "charge": 2, "stable_for_fermi_levels_eV": [0.0, 2.23], "net_spin_μB": 0, "structure": "One N lies on a 4-fold site of C, with 4 Si at 1.87 to 1.94 Å. One N lies on a 4-fold site of C, with 4 Si at 1.87 to 1.94 Å. Those two atoms are 3.02 Å apart.", "energy_eV": {"HSE06": -270.739}, "of_which_Kumagai_Oba_correction_eV": 0.595, "nearest_atoms": ["N 0.00 -1.07 -1.07", "N 0.00 1.07 1.07", "Si -1.11 0.00 0.00", "Si 1.10 -0.01 2.20", "Si 1.10 -2.20 0.01", "Si 1.10 0.01 -2.20", "Si 1.10 2.20 -0.01", "Si -1.11 2.20 2.20", "Si -1.11 -2.20 -2.20"]}], "search": {"charges_tried": [0, 1, 2, 3, 4], "r2SCAN_relaxations_in_the_small_cell": 198, "r2SCAN_relaxations_in_the_main_cell": 6, "HSE06_relaxations": 1}, "host_crystal": {"lattice": "relaxed in r²SCAN", "primitive_cell_Å": ["2.1781 -2.1781 0.0000", "-2.1781 0.0000 -2.1781", "2.1781 2.1781 0.0000"], "atoms_Å": ["Si 0.0000 0.0000 0.0000", "C 1.0891 -1.0891 -1.0891"], "static_permittivity_in_r2SCAN_xx_yy_zz": [9.8, 9.8, 9.8], "supercells": {"small": {"atoms": 90, "nearest_image_Å": 10.2}, "main": {"atoms": 216, "nearest_image_Å": 13.1, "matrix": [[-3, 0, 3], [-3, 0, -3], [-3, -6, -3]], "k_point": [0.23, -0.23, -0.25]}, "large": {"atoms": 512, "nearest_image_Å": 17.4}}}, "run_times": ["search of many r²SCAN relaxations, four at a time, in the small cell, 7 runs (90 atoms): 413 to 765 s each on 16 vCPUs (AMD EPYC).", "r²SCAN relaxation, in the main cell, 8 runs: 46 to 119 s each on 8 vCPUs (AMD EPYC).", "HSE06 band edges, in the primitive cell (2 atoms): 6 s on 32 vCPUs (AMD EPYC).", "r²SCAN band edges, in the primitive cell, 2 runs (2 atoms): 4 to 17 s each on 32 vCPUs (AMD EPYC).", "HSE06 relaxation, in the main cell, 2 runs: 5 to 6 s each on one H100.", "r²SCAN single point, in the main cell on 2×2×2 k-points, 4 runs: 54 to 70 s each on 16 vCPUs (AMD EPYC).", "r²SCAN single point, in the main cell: 30 s on 8 vCPUs (AMD EPYC).", "r²SCAN relaxation, in the large cell, 2 runs: 6 s each on one H100."]}